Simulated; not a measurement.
{"formula": "NiRu2Ir3", "space_group": "P2_1/m", "property": "orbital make-up of the electronic states", "method": {"name": "r²SCAN, with Löwdin's projections of the states", "program": "our DFT code", "known_error": "In our tests on 61 crystals, our DFT code and VASP agreed within 0.05 eV on a centre and 1 point on a share nine times in ten, but another choice of orbitals often changes a share by 10 to 60% of itself, and typically moves a centre by 0.1 eV, or by 0.3 for an early metal's d and 0.7 for a metal's p."}, "notes": ["Our DFT code projects the states on free atoms' orbitals, made orthogonal by Löwdin's method, and our own script averages over energy, so counts and shares are approximate.", "A shell's centre is the mean energy of the middle 80% of its filled states, over all its element's atoms, and its marks are the means around their 10% and 90% points. Its count includes its share of the bonds, so a formally empty shell has one too.", "Energies are from the Fermi level, and states are counted down to −12 eV. A shell may have gaps between its marks, so its centre is a mean and needn't be a level. Weight in a distant band can pull a mark far out, and the centre too.", "Densities of states are of both spins, and are converged to about 5%, except beside narrow peaks and in dips. Those at the Fermi level are averaged over about 0.1 eV, so beside a steep edge they take in its tail.", "The rest of the states lies in shells that aren't named, such as most elements' outer s, or in no orbital, as between the atoms. Most metals' empty p shells aren't projected on, so their neighbours' counts and shares take in part of that weight.", "These states are calculated without spin–orbit coupling, which would split Ir 5d."], "values": {"filled_shells": {"Ni 3d": {"electrons_per_atom": 8.8, "centre_eV": -2.1, "lower_mark_eV": -4.2, "upper_mark_eV": -0.7}, "Ru 4d": {"electrons_per_atom": 7.2, "centre_eV": -3.4, "lower_mark_eV": -6.3, "upper_mark_eV": -0.7}, "Ir 5d": {"electrons_per_atom": 7.8, "centre_eV": -3.92, "lower_mark_eV": -6.5, "upper_mark_eV": -1.0}}, "states_at_the_fermi_level_per_eV_per_atom": 0.87, "mean_states_per_eV_per_atom_in_ranges_from_the_fermi_level": {"−1.5 to 0 eV": 1.12, "−0.3 to 0 eV": 0.81, "0 to 0.3 eV": 0.92, "0 to 1.5 eV": 1.09}, "shares_at_the_fermi_level_percent": {"Ir 5d": 41, "Ru 4d": 36, "Ni 3d": 17, "the rest": 5}, "states_at_the_fermi_level_per_eV_per_atom_of_its_element": {"Ni 3d": 0.9, "Ru 4d": 0.95, "Ir 5d": 0.71}}, "structure": {"cell": {"a": 5.342, "b": 3.761, "c": 8.023, "beta": 90.43}, "sites": [["Ni", "2e", 0.1272, 0.25, 0.2514], ["Ru", "2e", 0.1197, 0.25, 0.5825], ["Ru", "2e", 0.6235, 0.25, 0.923], ["Ir", "2e", 0.1203, 0.25, 0.9137], ["Ir", "2e", 0.623, 0.25, 0.2483], ["Ir", "2e", 0.6294, 0.25, 0.5806]], "relaxed_in": "r²SCAN", "starting_structure": "a calculated one from the Alexandria database"}, "ground_state": {"method": "r²SCAN", "program": "our DFT code", "energy_above_hull_meV_per_atom": 45, "magnetic_order": "none"}, "notes_on_the_results": {"notes": ["Within 1.5 eV of the Fermi level the density of states, per eV and atom and averaged over about 0.1 eV, is highest (1.46) at the lower end of that range. Within 1.5 eV of the Fermi level it is lowest (0.70) at the upper end of that range."]}, "run_times": {"this_property": ["Our DFT code, r²SCAN single point with density of states (12 atoms, 350 k-points, 1,728-point k-mesh for the density of states): 1.9 min on 16 vCPUs (Intel Xeon)."]}}